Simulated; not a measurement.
{"formula": "NiGa2", "space_group": "Fm-3m", "property": "Bader charges", "method": {"name": "r²SCAN, with Bader's analysis of the density", "program": "our DFT code", "known_error": "In our tests on over 100 crystals, our DFT code's and VASP's mean charges of an element differed by 0.01 e in the median, and by about 0.3 e at most, in perchlorates, where our DFT code's match a calculation with all the electrons."}, "notes": ["A Bader charge is not an oxidation state: in a salt it's usually smaller, and in an alloy it also counts how the atoms share the space.", "Our own script averages the atoms' charges, and gives any maximum of the density on a bond between two like atoms of a non-metal or metalloid to those atoms.", "Electrons between the atoms, as in an electride, count as an atom's unless the density has a maximum there."], "caution": "The crystal's structure or ground state is in some doubt; see the notes after the results.", "structure": {"cell": {"a": 5.626}, "sites": [["Ni", "4a", 0, 0, 0], ["Ga", "8c", 0.25, 0.25, 0.25]], "relaxed_in": "r²SCAN", "starting_structure": "a calculated one from the Alexandria database"}, "values": {"mean_charges_e": {"Ni": -0.65, "Ga": 0.32}, "mean_basin_volumes_Å3": {"Ni": 14.4, "Ga": 15.1}}, "ground_state": {"method": "r²SCAN", "program": "our DFT code", "energy_above_hull_meV_per_atom": 47, "magnetic_order": "none"}, "notes_on_the_results": {"notes": ["The remaining notes are on the crystal's structure and ground state.", "Another structure of this formula, one from Alexandria in space group I4/mmm, lies 17 meV per atom below the crystal."]}, "run_times": {"this_property": ["Our DFT code, r²SCAN single point with Bader charges (3 atoms, 17×17×17 k-mesh): 8 s on 4 vCPUs (AMD EPYC)."]}}